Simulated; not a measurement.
{"material": "amorphous Al₇₃Si₂₇ oxide", "nominal_atomic_percent": {"Al": 27.7, "O": 62.05, "Si": 10.25}, "how_its_cells_were_made": "The learned potential PET-MAD-S 1.6 cooled 6 melts of about 101 atoms (starting temperature 3500 to 4100 K) at 77 to 90 K/ps, with its pressure corrected to DFT's, to 45% of their starting temperature, and then to 300 K in a few ps. VASP, in r²SCAN+rVV10 without spin, then relaxed each glass's atoms and volume at 0 K. Springs kept the hot anions from pairing. So fast a quench leaves more disorder than a real glass has, and the composition may really crystallise or unmix.", "cells": 6, "density": {"method": "The volume that VASP's r²SCAN+rVV10 gave after the learned potential's quench.", "known_error": "It was 4% from the measured density (root mean square) in 45 oxide glasses and dense films.", "g_per_cm3": 2.92}, "thermal_conductivity": {"method": "Calculated by the harmonic theory of Allen and Feldman, in r²SCAN+rVV10 without spin, by our plane-wave PAW DFT code. That relaxed each cell's atoms again at its volume, to 0.003 eV/Å, and found its force constants by perturbation theory, at 500 eV and Γ. They were interpolated to 4×4×4 wavevectors, with the long-ranged forces of the Born charges. A mode's diffusivity sums its couplings to the others by the heat flux, and we gave that sum's delta function a Gaussian's standard deviation of 1.5 to 1.6 meV, which is four spacings of the lower half of the modes. The modes have Bose–Einstein statistics, and the structure is frozen at every temperature. Anharmonicity, the long free paths of sound waves, any electrons' heat and a film's interfaces are left out.", "known_error": "It usually reads low, and it failed its check on films. For about 55 bulk oxide glasses at room temperature, it gave a median 0.8 of the measured value, and 0.65 to 1.1 for eight in ten. About a quarter of those were measured as diffusivities, which we multiplied by our own heat capacities. For 19 oxide and nitride films the median was 0.8 too, but that range was 0.5 to 1.6, and it predicted the changes between one laboratory's films no better than assuming none. In–Zn and In–Ga–Zn oxides read 0.45 to 0.75, and no oxide of Hf or Zr could be checked. Other temperatures are nearly unchecked, and the cold values can be much lower still, as Si₃N₄'s was at 100 K.", "numerical_tests": "In tests on three to fourteen oxide cells each, other k-points, a higher cutoff or HSE06 moved the value at 300 K by under 2%. Twice the atoms moved Al₂O₃'s by 2%, and SiO₂'s by −1 ± 8%. VASP's force constants, with our own sum, agreed within 3% in two cells.", "at_300_k_w_per_m_k": 1.23, "its_standard_error_over_the_cells": 0.02, "by_cell_at_300_k_w_per_m_k": {"1": 1.32, "2": 1.2, "3": 1.21, "4": 1.22, "5": 1.17, "6": 1.26}, "thermal_diffusivity_at_300_k_mm2_per_s": 0.547, "by_temperature_w_per_m_k": {"100 K": 0.491, "150 K": 0.76, "200 K": 0.966, "250 K": 1.12, "300 K": 1.23, "400 K": 1.38, "500 K": 1.46, "600 K": 1.52}}, "minimum_thermal_conductivity": {"method": "Cahill and Pohl's formula, for comparison, with the speeds of sound from Voigt's averages of VASP's r²SCAN+rVV10 elastic constants. For those a learned potential proposed how the ions follow a strain.", "known_error": "For about 75 oxides and nitrides, the value at 300 K was a median 1.0 times the measured one, and 0.7 to 1.6 for eight in ten. Such cells' Young's moduli average about a fifth under the measured ones, so the speeds are probably a tenth low.", "longitudinal_and_transverse_speeds_km_per_s": [7.4, 4.17], "at_300_k_w_per_m_k": 1.3, "at_high_temperature_w_per_m_k": 1.7}, "thermodynamics": {"method": "Our harmonic sums over the same r²SCAN+rVV10 modes of our DFT code, at constant volume.", "known_error": "They weren't checked against measurements. They leave out anharmonicity, expansion, the glass transition and the configurational entropy.", "heat_capacity_j_per_g_k": {"100 K": 0.234, "150 K": 0.402, "200 K": 0.549, "250 K": 0.672, "300 K": 0.771, "400 K": 0.913, "500 K": 1.0, "600 K": 1.06}, "vibrational_entropy_at_300_k_j_per_k_and_mole_of_atoms": 13.4, "zero_point_energy_mev_per_atom": 95.2}, "vibrations": {"method": "Our sums over the same harmonic r²SCAN+rVV10 modes and Allen–Feldman diffusivities of our DFT code, with the cells pooled. A participation ratio is 1 where all atoms share a mode's energy equally.", "known_error": "They weren't checked against measurements. In four cells of various glasses, VASP's wavenumbers agreed within about 5 cm⁻¹ (root mean square). So small a cell describes the lowest band poorly, and overstates a localised mode's participation ratio.", "columns": ["per cent of the modes", "their mean diffusivity in mm²/s", "per cent of the conductivity at 300 K", "their mean participation ratio at Γ", "per cent of the infrared intensity at Γ, by the Born charges of every cell"], "by_wavenumber_per_cm": {"0 to 100": [3.2, 1.078, 9.8, 0.32, 0.3], "100 to 200": [11.0, 0.723, 22.2, 0.48, 1.5], "200 to 300": [13.6, 0.627, 22.1, 0.49, 3.7], "300 to 400": [14.1, 0.559, 18.3, 0.49, 7.7], "400 to 500": [11.9, 0.474, 11.4, 0.47, 10.7], "500 to 600": [10.2, 0.409, 7.1, 0.41, 10.5], "600 to 700": [9.8, 0.331, 4.5, 0.36, 15.9], "700 to 800": [8.3, 0.27, 2.5, 0.3, 14.4], "800 to 900": [6.1, 0.232, 1.2, 0.19, 11.3], "900 to 1000": [5.0, 0.157, 0.5, 0.12, 7.8], "1000 to 1100": [3.7, 0.14, 0.2, 0.08, 7.5], "1100 to 1200": [2.8, 0.193, 0.2, 0.06, 7.9], "1200 to 1300": [0.4, 0.082, 0.0, 0.02, 0.9]}}, "dielectric_response": {"method": "Perturbation theory in r²SCAN+rVV10 by our DFT code, on a shifted 2×2×2 mesh, with the ions' part from the harmonic modes at Γ. One soft mode can dominate that part in a cell, so these are medians over every cell.", "known_error": "These weren't themselves checked against measurements. In 356 oxide cells both constants were a median 2% above those of a method in VASP, whose static constant erred by about 25% against measured oxides. That one was 1.6 to 1.8 times too high for five of nine films with much La or Zr, and only 0.4 to 0.6 of the four highest measured constants, those of Nb₂O₅, SrTa₂O₆, LaLuO₃ and a bismuth borate.", "electronic_dielectric_constant": 2.63, "static_dielectric_constant": 7.13, "mean_born_charges_e": {"Al": 2.76, "O": -1.76, "Si": 3.18}}, "run_times": ["r²SCAN+rVV10 relaxation, perturbation theory with a field and Allen–Feldman sums in our DFT code, 6 runs (100 to 103 atoms): 335 to 424 s each on 16 vCPUs (AMD EPYC)."]}